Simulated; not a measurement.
{"formula": "BaMgZnIn2", "space_group": "I-4m2", "property": "optical response and colour of a metal", "method": {"name": "r²SCAN", "program": "dft", "known_error": "In our tests on 21 metals, its reflectance near 633 nm missed the measured one by 4 percentage points in the median, but by 19 to 28 in copper, TiN and AuAl₂, and in an earlier test by 38 in VN."}, "notes": ["The spectrum is that of independent particles, without local fields or spin–orbit coupling. The free electrons' damping isn't calculated, but taken as 0.1 eV. The transitions between bands are smeared by 0.1 eV, and their lifetimes, which would smooth peaks and dips, are left out.", "A reflectance is a flat surface's at normal incidence, and the colour is that of its mirror reflection in daylight. They and ε are means over polarisations. The film is free-standing and has that mean ε, and the sunlight is AM1.5G. The sphere is far smaller than the wavelength, and a value for a range is a mean over photon energy. The dip is the lowest clear local minimum from 390 to 750 nm, and its place is only rough.", "The lowest plasmon is taken as the first energy at which ε₁ rises through zero with an ε₂ under 2, or under 5 if that zero is sharp. The strongest peak of energy loss can lie far higher. Over 8 eV ε₁ often grazes zero, so the plasmon can be many eV wide, and another zero could have counted. Its energy hasn't been tested against measurement."], "structure": {"cell": {"a": 4.788, "c": 12.102}, "sites": [["Ba", "2a", 0, 0, 0], ["Mg", "2c", 0, 0.5, 0.25], ["Zn", "2d", 0, 0.5, 0.75], ["In", "4e", 0, 0, 0.3795]], "relaxed_in": "r²SCAN", "starting_structure": "a calculated one from the Alexandria database"}, "values": {"unscreened_plasma_energy_of_free_electrons_eV": 4.75, "least_unscreened_plasma_energy_over_polarisations_eV": 4.58, "polarisation_of_plasmon_and_onset": "none, as they are those of the mean ε", "lowest_plasmon_eV": 10.53, "interband_onset_eV": null, "reflectance_percent": {"450 nm": 52, "550 nm": 59, "633 nm": 56, "650 nm": 55}, "permittivity_at_633_nm": {"ε1": -0.13, "ε2": 22}, "dip_in_reflectance": {"wavelength_nm": 390, "reflectance_percent": 52}, "interband_ε2": {"0.5 eV": 33, "0.75 eV": 22, "1 eV": 19, "1.25 eV": 16, "1.5 eV": 13, "2 eV": 22, "3 eV": 12, "5 eV": 4.2}, "plasmonic_quality_−ε1/ε2_at_633_nm": 0.01, "colour_CIELAB": {"L*": 80, "a*": -2, "b*": 4, "C*": 5}, "sunlight_absorbed_by_an_opaque_piece_percent": 42, "daylight_through_a_10_nm_film_percent": 23, "width_of_hyperbolic_range_eV": 0.0, "absorption_of_a_small_sphere_in_water_um2_per_um3": {"400 to 700 nm": 17, "700 to 1350 nm": 7.1}, "mean_interband_ε2_from_800_to_2500_nm": 19}, "ground_state": {"method": "r²SCAN", "program": "dft", "energy_above_hull_meV_per_atom": 68, "magnetic_order": "none"}, "notes_on_the_results": {"notes": ["The free electrons' plasma energy is 4.75 eV (4.6 across c and 5.1 along c). The mean ε₁ first rises through zero at 1.43 eV, but with an ε₂ of 13 that is too damped to count as a plasmon. The lowest zero that is sharp, or has little loss, is the plasmon at 10.53 eV.", "Up to 8 eV, the mean ε₂ of the transitions between bands has a local peak of 22 at 1.8 eV. It is already over 1 at 0.3 eV, the lowest energy that is looked at, so no onset is given. A clear window, in which it stays under 1 just above the plasmon, is looked for only where the plasmon lies under 5 eV.", "At 633 nm, by axis, ε is 2.0 + 23i across c and −4.5 + 20i along c. Depending on the polarisation, it reflects 55% across c and 58% along c, a contrast of 4 points by the unrounded values.", "Between 0.5 and 5 eV, a small sphere of it in water absorbs with its most prominent peak at 1.44 eV, where its cross-section for each volume is 11 μm² per μm³ and ε is −0.53 + 13i for the polarisation that absorbs most. By 5 eV that cross-section has risen further, to 123. The sphere's plasmon needs ε₁ near −3.5 and a small ε₂.", "From 1.73 eV to 2.04 eV, ε₁ is negative for one polarisation and positive for another. But to count as hyperbolic it has to be larger in size than ε₂ in both, and no such range is 0.05 eV wide. Within that stretch it comes nearest at 1.83 eV, where ε is 3.8 + 23i across c and −3.6 + 22i along c."]}, "run_times": {"this_property": ["r²SCAN single point with independent-particle optics (5 atoms, 512 k-points, 74 bands, k·p interpolation between the k-points): 54 s on 4 vCPUs (AMD EPYC)."]}}